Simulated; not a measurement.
{"formula": "BaAlCr2O8", "space_group": "P1", "property": "band gap", "method": {"name": "HSE06, without phonons or spin–orbit coupling", "program": "dft", "known_error": "In our tests on 44 magnetic insulators of 3d metals, HSE06 missed the measured gap, mostly an edge of absorption, by 0.7 eV on average, and was usually too wide."}, "notes": ["Whether the gap is direct is judged in the zone of the magnetic cell, which is twice as large as the crystal's primitive cell and folds its bands.", "HSE06 can hold up moments and open a false gap in a compound that is really a metal, as many with one d electron or a mixed valence are.", "The remaining notes are on the crystal's structure and ground state.", "r²SCAN+U can choose the wrong magnetic order, or give one to a crystal that really has none.", "With a U, an order of the d orbitals can distort a crystal far more than it really does."], "caution": "The crystal's structure or ground state is in some doubt; see the notes after the results.", "values": {"band_gap_eV": 1.56, "gap_type": "indirect, but nearly direct", "least_direct_gap_eV": 1.58, "sizes_of_the_largest_moments_within_atomic_spheres_μB": {"Cr": 0.75}}, "structure": {"cell": {"a": 5.177, "b": 5.182, "c": 7.228, "alpha": 90.24, "beta": 90.13, "gamma": 119.89}, "sites": [["Ba", "1a", 0, 0, 0], ["Al", "1a", 0.9991, 0.0029, 0.4806], ["Cr", "1a", 0.3327, 0.6722, 0.7155], ["Cr", "1a", 0.6694, 0.3367, 0.2637], ["O", "1a", 0.0913, 0.3316, 0.6455], ["O", "1a", 0.231, 0.9149, 0.6522], ["O", "1a", 0.3198, 0.2373, 0.3323], ["O", "1a", 0.3363, 0.6712, 0.9398], ["O", "1a", 0.6742, 0.7745, 0.6462], ["O", "1a", 0.6761, 0.3528, 0.0341], ["O", "1a", 0.756, 0.0744, 0.3266], ["O", "1a", 0.9305, 0.6801, 0.3366]], "relaxed_in": "r²SCAN+U (U = 1 eV on Cr)", "starting_structure": "a calculated one from the Alexandria database"}, "ground_state": {"method": "r²SCAN+U", "program": "dft", "energy_above_hull_meV_per_atom": 81, "band_gap_eV": 0.2, "magnetic_order": "antiferromagnetic", "kind_of_order_is_decided_in_this_method": false}, "notes_on_the_results": {"notes": ["The remaining notes are on the crystal's structure and ground state.", "The crystal's relaxation began in space group P-3m1 with 12 atoms in the primitive cell, and didn't keep that symmetry.", "Against the structure on which the magnetic orders were first compared, the lowest one's relaxation strains the crystal by up to 2.9% and shifts atoms by up to 0.49 Å."]}, "run_times": {"this_property": ["HSE06 single point with band energies, 3 runs (24 atoms, 24 k-points, spin-polarised): from 1.9 min (bands at 7 k-points) to 2.5 min (bands at 15 k-points) on 16 vCPUs (AMD EPYC), summing to 6.4 min."]}}